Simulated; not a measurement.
{"formula": "La3WO7", "space_group": "P2_1/m", "property": "relaxed structure and formation energy", "method": {"name": "r²SCAN+U (U = 3 eV on W)", "program": "dft", "known_error": "On oxides and halides with a U in our tests, it missed measured formation enthalpies by 0.03 eV per atom and volumes by 1% on average. Its competing phases and elements may have used any of our builds. Put on one zero, their energies agreed within 0.13 meV per atom in nine of ten, but about one magnetic run in fifty ended in another state."}, "notes": ["DFT took every step of the relaxation. No distortion of lower symmetry was looked for, except any that an order of spins or orbitals brings, so the crystal may be unstable against one.", "The values with spin–orbit coupling rest on a further run, with no atom moved and the spins started along c. All the others leave it out.", "The hull is built from a list of measured and predicted phases of these elements, in the same method. Most of those were relaxed by a learned potential and then loosely by DFT, which in a few left the potential's cell as it was.", "The energies of the metals with a U, and of O₂, F₂ and Cl₂, each have a shift that is fitted to measured formation enthalpies.", "A label such as La1 counts that element's sites, in the structure's order.", "The formation energy is relative to double hcp La, W's fitted energy and O₂'s fitted energy.", "Our list of phases has no other structure of this formula, so none was compared.", "The formation energy isn't corrected for spin–orbit coupling.", "The gap in r²SCAN+U may be too narrow, but a U on Mo or W can also open a gap in a crystal that is really a metal.", "The magnetic orders were compared without spin–orbit coupling, which is strong on W, and can change which is lowest.", "r²SCAN+U can choose the wrong magnetic order, or give one to a crystal that really has none.", "A U can give moments to a compound with one d electron that really has none, as it does the metal SrVO₃, and VO₂, whose ions really pair.", "With a U, an order of the d orbitals can distort a crystal far more than it really does."], "caution": "Some of these results are doubtful; see the notes after them.", "values": {"formation_energy_eV_per_atom": -3.373, "energy_above_hull_meV_per_atom": 10, "band_gap_eV": 1.5, "gap_is_direct": false, "least_direct_gap_eV": 1.61, "density_g_per_cm3": 7.24, "volume_Å3_per_atom": 14.86, "magnetic_order": "antiferromagnetic", "kind_of_order_is_decided_in_this_method": true, "net_moment_μB_per_formula_unit": 0.0, "band_gap_with_spin_orbit_eV": 1.43, "dimensions_of_bonding": 3, "is_polar": false, "nearest_neighbours_Å": {"W–O": 1.92, "La–O": 2.32}, "neighbours": {"La1": "8 O at 2.43 to 2.86 Å [distorted LaO₈ cube]", "La2": "7 O at 2.32 to 2.60 Å [distorted LaO₇ pentagonal bipyramid]", "La3": "7 O at 2.35 to 2.73 Å [2 more O at 3.46 Å]", "W": "6 O (2 at 1.92, 2 at 2.01 and 2 at 2.03 Å) [WO₆ octahedron, angles 87 to 93°]", "O1 and O3": "4 La at 2.32 to 2.44 Å", "O2": "2 W at 2.01 Å (150° apart) and 2 La at 2.60 and 2.73 Å", "O4": "1 W at 1.92 Å and 3 La (1 at 2.49, 1 at 2.55 and 1 at 2.86 Å)", "O5": "1 W at 2.03 Å and 3 La (1 at 2.48, 1 at 2.55 and 1 at 2.67 Å)"}, "shortest_distances_of_other_pairs_Å": {"La–W": 3.46, "La–La": 3.81, "W–W": 3.89}, "lowest_mixture_of_other_formulas": [{"formula": "La6WO12", "space_group": "R-3", "share_of_atoms": 0.576, "formation_energy_eV_per_atom": -3.55, "structure_is_from": "the Materials Project"}, {"formula": "La2WO6", "space_group": "P2_12_12_1", "share_of_atoms": 0.409, "formation_energy_eV_per_atom": -3.272, "structure_is_from": "the Materials Project"}, {"formula": "W", "share_of_atoms": 0.015}], "energy_above_that_mixture_meV_per_atom": 10}, "structure": {"cell": {"a": 6.674, "b": 7.773, "c": 6.779, "beta": 111.59}, "sites": [["La", "2a", 0, 0, 0], ["La", "2e", 0.0828, 0.25, 0.5278], ["La", "2e", 0.5269, 0.25, 0.0772], ["W", "2d", 0.5, 0, 0.5], ["O", "2e", 0.1501, 0.25, 0.8885], ["O", "2e", 0.4281, 0.25, 0.4345], ["O", "2e", 0.9023, 0.25, 0.1631], ["O", "4f", 0.2007, 0.538, 0.4503], ["O", "4f", 0.4269, 0.5329, 0.1839]], "relaxed_in": "r²SCAN+U (U = 3 eV on W)", "before_relaxation": {"source": "a calculated one from the Alexandria database", "space_group": "Cmcm", "cell": {"a": 11.111, "b": 7.663, "c": 7.827}, "sites": [["La", "4a", 0, 0, 0], ["La", "8g", 0.2262, 0.2981, 0.25], ["W", "4b", 0, 0.5, 0], ["O", "4c", 0, 0.445, 0.25], ["O", "8g", 0.1313, 0.0243, 0.25], ["O", "16h", 0.1233, 0.3097, 0.5315]]}}, "notes_on_the_results": {"notes": ["The crystal's relaxation began in space group Cmcm with 22 atoms in the primitive cell, and didn't keep that symmetry.", "Through its 8 O, La1 shares edges with 10 La and 2 W. Through their 7 O, La2 and La3 each share edges with 6 La and 2 W, and corners with 3 La and 2 W. Through its 6 O, W shares edges with 6 La, and corners with 4 La and 2 W (W–O–W 150°).", "The lowest calculated mixture of competing phases rests on the fitted energy of W, with which that metal's compounds are usually off by 0.1 eV for each of its atoms, and seldom by over 0.3. Alloys and other metal-rich compounds of W are left out in r²SCAN+U, and one of them might lower the mixture.", "Occupations of the d shells' natural orbitals, out of 1 for each spin, with U = 3 eV on W: W, majority 0.96, 0.39, 0.35, 0.29, 0.28 and minority 0.37, 0.35, 0.26 × 2, 0.22.", "The electrons with a U may settle in several states, and this is the lowest that a search found in this cell. The orbitals with a U have less symmetry than the starting structure, and the atoms were free to follow.", "The band gap is indirect, from the zone-boundary point k = (0, 0.5, 0) to Γ. The least direct gap lies at the zone-boundary point k = (0, 0, 0.5). Here k is in the reciprocal axes of the conventional cell."]}, "run_times": {"relaxation_and_ground_state": ["The learned potential PET-MAD, first guess at the structure, which DFT may not use (22 atoms): 10 s on 4 vCPUs (Intel Xeon).", "r²SCAN+U single point, 8 runs (22 atoms, 36 k-points, spin-polarised): 37 s to 4.9 min each on 4 vCPUs (AMD EPYC), summing to 11 min.", "r²SCAN+U search for the lowest filling of the orbitals, 6 runs (22 atoms, 8 k-points, spin-polarised, light settings): 18 s to 6.9 min each on 4 vCPUs (AMD EPYC), summing to 20 min.", "r²SCAN+U single point, 17 runs (22 atoms): from 9 s (40 k-points, light settings) to 43 s (36 k-points, spin-polarised) on 4 vCPUs (AMD EPYC), summing to 5.8 min.", "r²SCAN+U single point, 26 runs (spin-polarised): from 11 s (22 atoms, 36 k-points) to 34 s (22 atoms, 128 k-points) on 16 vCPUs, summing to 8.1 min.", "r²SCAN+U relaxation, 12 runs (spin-polarised): from 11 s (22 atoms, 36 k-points, 2 steps) to 89 s (44 atoms, 90 k-points, 2 steps) on 16 vCPUs (AMD EPYC), summing to 7.2 min.", "r²SCAN+U single point with band energies, 4 runs (22 atoms, spin-polarised): from 11 s (20 k-points, bands at 17 k-points) to 49 s (120 k-points, bands at 128 k-points) on 16 vCPUs (AMD EPYC), summing to 2.0 min.", "r²SCAN+U+SOC single point with band energies (22 atoms, 20 k-points, bands at 17 k-points): 1.8 min on 16 vCPUs (AMD EPYC).", "Together these used 7.6 vCPU-hours."]}}